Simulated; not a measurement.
{"formula": "Na4ErY3Se8", "space_group": "R-3m", "property": "relaxed structure and formation energy", "method": {"name": "r²SCAN+rVV10", "program": "our DFT code"}, "notes": ["A learned potential took the relaxation's first steps, and DFT finished it. No distortion of lower symmetry was looked for, except any that an order of spins or orbitals brings, so the crystal may be unstable against one.", "The hull is built from a list of measured and predicted phases of these elements, in the same method. Most of those were relaxed by a learned potential and then loosely by DFT, which in a few left the potential's cell as it was.", "A label such as Na1 counts that element's sites, in the structure's order.", "The formation energy is relative to bcc Na, hcp Er (taken without spin, though weak 5d moments would lower that metal by about 20 meV per atom in r²SCAN with 4f frozen), hcp Y (ferromagnetic in r²SCAN+rVV10, unlike the real metal; the moments lower that metal by about 40 meV per Y atom) and trigonal Se.", "Our list of phases has no other structure of this formula, so none was compared.", "Er is calculated as trivalent, with its 4f electrons held in the core, so their moment and levels are left out. Its PAW file is pslibrary's, regenerated with an added f projector that was set by agreement with VASP.", "Holding 4f in the core leaves false steps in formation energy from one lanthanide to the next. The energy above the hull mostly cancels these steps. A frozen 4f shell overstates the lanthanides' contraction. In our r²SCAN tests against measured cells, insulators' volumes were typically 2% too large with Pr or Nd and 1 to 2% too small with Dy to Tm, against 0.5% too large with Y, La or Lu.", "The gap in r²SCAN+rVV10 is usually too narrow, but the 4f levels that are left out, above all Pr's and Tb's, can really lie inside a wide gap, and make the real one narrower still."], "caution": "Some of these results are doubtful; see the notes after them.", "values": {"formation_energy_eV_per_atom": -1.994, "energy_above_hull_meV_per_atom": 0, "band_gap_eV": 2.2, "density_g_per_cm3": 4.8, "volume_Å3_per_atom": 25.01, "magnetic_order_without_4f_moments": "none", "dimensions_of_bonding": 3, "is_polar": false, "nearest_neighbours_Å": {"Er–Se": 2.84, "Y–Se": 2.86, "Na–Se": 2.99}, "neighbours": {"Na1": "6 Se at 3.01 Å [NaSe₆ octahedron, angles 87 to 93°]", "Na2": "6 Se at 2.99 Å [NaSe₆ octahedron, angles 86 to 94°]", "Er": "6 Se at 2.84 Å [ErSe₆ octahedron]", "Y": "6 Se at 2.86 Å [YSe₆ octahedron]", "Se1": "3 Y at 2.86 Å and 3 Na at 2.99 Å", "Se2": "1 Er at 2.84 Å, 2 Y at 2.86 Å and 3 Na (2 at 2.99 and 1 at 3.01 Å)"}, "lowest_mixture_of_other_formulas": [{"formula": "NaYSe2", "space_group": "R-3m", "share_of_atoms": 0.75, "formation_energy_eV_per_atom": -1.995, "structure_is_from": "the Materials Project"}, {"formula": "NaErSe2", "space_group": "R-3m", "share_of_atoms": 0.25, "formation_energy_eV_per_atom": -1.991, "structure_is_from": "the Materials Project"}], "energy_above_that_mixture_meV_per_atom": 0}, "structure": {"cell": {"a": 8.202, "c": 20.602}, "sites": [["Na", "3a", 0, 0, 0], ["Na", "9e", 0.5, 0, 0], ["Er", "3b", 0, 0, 0.5], ["Y", "9d", 0.5, 0, 0.5], ["Se", "6c", 0, 0, 0.2445], ["Se", "18h", 0.1654, 0.8346, 0.5774]], "relaxed_in": "r²SCAN+rVV10", "before_relaxation": {"source": "a calculated one from the Alexandria database", "space_group": "R-3m", "cell": {"a": 8.28, "c": 21.028}, "sites": [["Na", "3a", 0, 0, 0], ["Na", "9e", 0.5, 0, 0], ["Er", "3b", 0, 0, 0.5], ["Y", "9d", 0.5, 0, 0.5], ["Se", "6c", 0, 0, 0.2434], ["Se", "18h", 0.1656, 0.8344, 0.5763]]}}, "notes_on_the_results": {"notes": ["Through its 6 Se, Na1 shares edges with 6 Na and 6 Y, and corners with 6 Er. Through its 6 Se, Na2 shares edges with 6 Na, 2 Er and 4 Y, and corners with 6 Y. Through its 6 Se, Er shares edges with 6 Na and 6 Y, and corners with 6 Na. Through its 6 Se, Y shares edges with 6 Na, 2 Er and 4 Y, and corners with 6 Na.", "No moments survive from a start with parallel spins.", "Whether the band gap is direct is left open, since the calculated cell is nearly 4 copies of a smaller one, whose bands it folds together."], "on_the_method": {"known_error": "On compounds with a large volume per atom in our tests, it missed measured formation enthalpies by 0.06 eV per atom and volumes by 1.7% on average. Its competing phases and elements may have used any of our builds. Put on one zero, their energies agreed within 0.13 meV per atom in nine of ten, but about one magnetic run in fifty ended in another state."}}, "run_times": {"relaxation_and_ground_state": ["The learned potential PET-OMat, first guess at the structure, which DFT may not use (16 atoms): 9 s on 4 vCPUs (AMD EPYC).", "Our DFT code, r²SCAN+rVV10 single point, 2 runs (16 atoms): 24 s (3×3×3 k-mesh, spin-polarised) and 28 s (100 k-points) on 4 vCPUs (Intel Xeon).", "Our DFT code, r²SCAN+rVV10 relaxation (16 atoms, 3×3×3 k-mesh, 5 steps): 8 s on 16 vCPUs (Intel Xeon).", "Our DFT code, r²SCAN+rVV10 single point with band energies (16 atoms, 3×3×3 k-mesh, bands at 35 k-points): 6 s on 16 vCPUs (AMD EPYC).", "Our DFT code, r²SCAN+rVV10 single point with band energies (16 atoms, 3×3×3 k-mesh, bands at 3 k-points): 14 s on 4 vCPUs (Intel Xeon).", "Together these used 8.7 vCPU-minutes."]}}